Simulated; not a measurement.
{"formula": "C16H16CoN2O4", "space_group": "P-1", "property": "effective masses", "method": {"name": "r²SCAN+rVV10 without spin–orbit coupling or phonons, as the bare bands' conductivity masses, averaged over each edge's carriers at 300 K", "program": "The DFT code and BoltzTraP2 26.3.1", "known_error": "We have no test on magnets or on bands as narrow as its holes', whose masses depend strongly on the functional, and whose real carriers often hop as small polarons."}, "notes": ["A carrier's mass is the harmonic mean over directions.", "The distance to the next band is the least at one k-point, among the states within 0.1 eV of the edge.", "The moments are held in their order, which a real crystal may have lost at 300 K. Another order, even of nearly the same energy, can halve or double a heavy mass.", "Values are capped at 50 mₑ. A heavier mass is only rough, and the interpolation's noise can make it far too light.", "The remaining notes are on the crystal's structure and ground state.", "Without a U, the gap in r²SCAN+rVV10 of a compound with moments on an open d shell can be several times too narrow.", "r²SCAN+rVV10 can choose the wrong magnetic order, or give one to a crystal that really has none."], "caution": "Some of these results are doubtful; see the notes after them.", "structure": {"cell": {"a": 7.815, "b": 9.339, "c": 10.459, "alpha": 110.61, "beta": 92.48, "gamma": 101.41}, "sites": [["N", "2i", 0.1417, 0.1723, 0.3247], ["N", "2i", 0.159, 0.7922, 0.9628], ["H", "2i", 0.0436, 0.9666, 0.6099], ["H", "2i", 0.0332, 0.3611, -0.0091], ["H", "2i", 0.0583, 0.7597, 0.3891], ["H", "2i", 0.0562, 0.5823, 0.2106], ["H", "2i", 0.2556, 0.2544, 0.7216], ["H", "2i", 0.325, 0.3293, 0.2765], ["H", "2i", 0.3293, 0.5531, 0.4919], ["H", "2i", 0.355, 0.7196, 0.6771], ["H", "2i", 0.3603, 0.9202, 0.8977], ["H", "2i", 0.3341, 0.0079, 0.6498], ["H", "2i", 0.354, 0.5832, 0.2027], ["H", "2i", 0.3673, 0.3883, 0.9738], ["H", "2i", 0.464, 0.123, 0.5702], ["H", "2i", 0.491, 0.5995, 0.3481], ["H", "2i", 0.5048, 0.2582, 0.9563], ["H", "2i", 0.4687, 0.5126, 0.818], ["Co", "2i", 0.1594, 0.9853, 0.1424], ["C", "2i", 0.037, 0.5276, 0.8073], ["C", "2i", 0.0299, 0.2687, 0.5416], ["C", "2i", 0.0369, 0.151, 0.4177], ["C", "2i", 0.0487, 0.6514, 0.931], ["C", "2i", 0.1378, 0.4188, 0.5744], ["C", "2i", 0.144, 0.547, 0.7077], ["C", "2i", 0.2294, 0.1603, 0.9388], ["C", "2i", 0.2433, 0.316, 0.3544], ["C", "2i", 0.2444, 0.4402, 0.4756], ["C", "2i", 0.2618, 0.6926, 0.7434], ["C", "2i", 0.2658, 0.8094, 0.8699], ["C", "2i", 0.3818, 0.2702, 0.9114], ["C", "2i", 0.3887, 0.2601, 0.763], ["C", "2i", 0.397, 0.9181, 0.2695], ["C", "2i", 0.4409, 0.1106, 0.6686], ["C", "2i", 0.4895, 0.5935, 0.242], ["O", "2i", 0.0968, 0.0986, 0.8493], ["O", "2i", 0.243, 0.1455, 0.0539], ["O", "2i", 0.245, 0.8354, 0.2596], ["O", "2i", 0.4193, 0.0271, 0.2216]], "relaxed_in": "r²SCAN+rVV10", "starting_structure": "a measured one from the Crystallography Open Database"}, "values": {"electron_mass_mₑ": 2.3, "electron_masses_by_direction_mₑ": {"at 7° from [011]": 1.1, "at 18° from the normal to the bc plane": 3.7, "at 8° from [1−11]": 8.2}, "electron_mass_within_layers_mₑ": 1.7, "electron_density_of_states_mass_mₑ": 2.6, "effective_density_of_conduction_states_at_300_K_per_cm3": 1e+20, "distance_to_the_next_conduction_band_of_its_spin_eV": 0.07, "hole_mass_mₑ": "over 50", "hole_masses_by_direction_mₑ": {"at 14° from [011]": "over 50", "at 12° from the normal to the bc plane": "over 50", "at 5° from [01−1]": "over 50"}, "hole_mass_within_layers_mₑ": "over 50", "hole_density_of_states_mass_mₑ": 19, "effective_density_of_valence_states_at_300_K_per_cm3": 2.1e+21, "distance_to_the_next_valence_band_of_its_spin_eV": 0.0}, "ground_state": {"method": "r²SCAN+rVV10", "program": "dft", "energy_above_hull_meV_per_atom": 158, "magnetic_order": "antiferromagnetic"}, "notes_on_the_results": {"notes": ["Holes: 410 mₑ at 14° from [011], 950 at 12° from the normal to the bc plane and 3700 at 5° from [01−1], with a harmonic mean of 800. Within the layers the mass runs from 420 mₑ at 12° from [011] to 950 at 14° from the normal to the bc plane, with a harmonic mean of 580. Their density-of-states mass, with all bands and valleys, is 19.1 mₑ. At the edge's own wavevector, the next band of its spin lies 0.02 eV lower. Among the states within 0.1 eV of the edge, that vertical distance falls to zero.", "The gap of these bands, 1.25 eV, is well under HSE06's, 2.91, but HSE06 can overstate the gaps of such compounds, so either may be the nearer.", "The magnetic cell is twice as large as the crystal's primitive cell. That folds the bands, so the next band can be the same one, brought from another wavevector.", "The remaining notes are on the crystal's structure and ground state.", "Its volume ends 5% smaller than in the measured structure from which it began. The calculation leaves out thermal and zero-point expansion."]}, "run_times": {"this_property": ["r²SCAN+rVV10 single point with band energies, 8 runs (156 atoms, 32 k-points, spin-polarised): from 2.0 min (bands at 1 k-point) to 9.6 min (bands at 263 k-points) on 16 vCPUs (AMD EPYC), summing to 54 min.", "BoltzTraP2, band interpolation and Boltzmann transport (156 atoms, 20 bands, 458 irreducible k-points): 6 s on 4 vCPUs (AMD EPYC).", "Together these used 14 vCPU-hours."]}}